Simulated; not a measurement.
{"formula": "BeSiP2", "space_group": "I-42d", "property": "point defect", "of": {"defect": "Be vacancy"}, "method": {"name": "r²SCAN supercell at one k-point, searched from several starting structures in PBEsol, corrected for its size, and set against HSE06's band edges", "program": "VASP 6.6.1, with our DFT code for the band edges and the permittivity, and pydefect 0.10.1 for the correction"}, "notes": ["Charges from +2 to −2 were calculated, in a supercell of 48 atoms whose images lie 9.6 Å apart. There, at one mean-value k-point, away from Γ, VASP relaxed 24 defect structures with PBEsol, and then, with r²SCAN, the best at each charge that the defect held. A relaxation stops, often at its first step in the second functional, once it is predicted to gain under 4 meV more in the first or 8 meV in the second, and that gain is counted. One that runs out of steps may have up to 50 meV left. The size correction (after Kumagai and Oba) uses a static permittivity of 9.7 to 10.1 by axis.", "At a charge of 0 or above, the vacancy's holes can bond the anions around it in many ways. So further starting structures brought those anions together, or moved one towards the empty site. The most promising new structures, if any, were also relaxed in r²SCAN, and count where it finds them clearly lower. A still lower one isn't ruled out.", "The remaining notes are on the crystal's structure and ground state.", "The gap in r²SCAN is typically 20 to 30% too narrow, by our tests."], "caution": "Some of these results are doubtful; see the notes after them.", "structure": {"cell": {"a": 5.117, "c": 10.201}, "sites": [["Be", "4a", 0, 0, 0], ["Si", "4b", 0, 0, 0.5], ["P", "8d", 0.2367, 0.25, 0.125]], "relaxed_in": "r²SCAN", "starting_structure": "a calculated one from the Alexandria database"}, "values": {"host_band_gap_eV": 1.87, "stable_charges": [2, -1, -2], "further_charges_may_be_stable": true, "transition_levels": [{"charges": "+2/-1", "above_valence_band_eV": null, "below_conduction_band_eV": null}, {"charges": "-1/-2", "above_valence_band_eV": null, "below_conduction_band_eV": null}], "formation_energy_with_fermi_level_at_valence_band_top_eV": {"+2": 1.9, "+1": 2.64, "-1": null, "-2": 4.28}, "formation_energy_with_fermi_level_in_mid_gap_eV": null, "growth_for_these_energies": {"favours_the_defect": "most", "chemical_potentials_from_elements_at_0_K_eV": {"Be": -1.34}, "in_equilibrium_with": ["solid SiP₂ from the Materials Project"]}, "opposite_growth": {"chemical_potentials_from_elements_at_0_K_eV": {"Be": 0.0}, "in_equilibrium_with": ["elemental Be"], "adds_to_formation_energy_eV": 1.34}, "unpaired_electrons": {"+2": 0, "-1": 1, "-2": 0}, "capture_of_a_carrier": {"charge_before": 2, "captures": "electron", "zero_phonon_line_eV": 1.13, "relaxation_energy_eV": 0.24, "mean_phonon_energy_meV": 33, "huang_rhys_factor": 7.3, "classical_barrier_to_nonradiative_capture_eV": 0.82, "emission_peak_if_radiative_eV": 0.89, "emission_width_at_300_K_eV": 0.28}}, "ground_state": {"method": "r²SCAN", "program": "our DFT code", "energy_above_hull_meV_per_atom": 0, "magnetic_order": "none"}, "notes_on_the_results": {"notes": ["Aligned by the mean electrostatic potential, HSE06's valence-band top lies 0.33 eV below r²SCAN's, and its conduction-band bottom 0.07 eV above r²SCAN's, whose gap is 1.47 eV with the supercell's settings. Unless it is said below, a deep level stays put while those edges move, so its depth changes by that edge's shift.", "It isn't clear whether one of its orbitals shifts with a band edge from r²SCAN to HSE06, which leaves its level (−1/−2) unsettled.", "At a charge of −2, its 4 nearest P (at first 2.17 Å away) move about 0.05 Å inwards. At a charge of −1, with one unpaired electron and 52% of the atoms' spin on two P, its 4 nearest P (at first 2.17 Å away) move about 0.05 Å inwards. At a charge of +2, one P atom nearby moves 2.1 Å, into the empty site, and then has 3 P at 2.23 to 2.26 Å.", "At a charge of +2 the defect can capture an electron from the conduction-band bottom, which frees 1.13 eV. The atoms then move, by 2.0 amu^½ Å in mass-weighted distance, and give 0.24 eV to phonons, so the emission peaks at 0.89 eV. Of that relaxation, 0.02 eV is the correction for the cell's size, mostly for the ions' polarisation beyond it. The motion and its forces are only those within the cell. By the forces that set off that motion, the phonons' mean energy is 33 meV, and so the Huang–Rhys factor is 7.3. That makes the band 0.21 eV wide at half its height in the cold, and 0.28 eV at 300 K. The two states' parabolas cross 0.82 eV up, which is the classical barrier to capture without light. Any error in HSE06's gap passes into these energies. This capture is at the level (+2/+1), 0.74 eV above the valence-band top and 1.13 eV below the conduction-band bottom. That isn't among the levels above, since the state at a charge of +1 misses being stable by 0.35 eV where it comes nearest. In that state, with one unpaired electron and 53% of the atoms' spin on two Si, one P atom nearby moves 2.0 Å, into the empty site, and then has 3 P at 2.25 to 2.29 Å. Stiff modes rule the phonons' mean energy, so the Huang–Rhys factor is a lower bound. In our tests in GaN, this method's emission peaks were 0.15 to 0.9 eV too low.", "With the Fermi level at the valence-band top, Si on Be's site and a distant vacancy of Si together cost 1.4 eV less, so there this vacancy may turn into such a pair.", "These numbers aren't settled, and are only for information. With the Fermi level at the valence-band top, the formation energy came out at 2.74 eV at a charge of 0 and 3.08 eV at −1. Counted from the valence-band top, the runs put the level (+2/−1) at 0.39 eV and the level (−1/−2) at 1.20 eV. In mid-gap the formation energy came out at 2.15 eV.", "At a charge of +2 it has in effect become P on Be's site beside a vacancy of P. No barrier to that change was calculated, so a plain vacancy may persist, with other levels. Only the nearest neighbours are listed, so longer bonds may be left out."], "on_the_method": {"known_error": "This sort of defect wasn't checked systematically, but donors' levels deeper than 0.1 eV were 0.4 eV from measured ones on average, and anion vacancies' 0.6 eV; formation energies were 0.5 eV off for Schottky and Frenkel pairs, nearly all in halides, and a like calculation of neutral oxygen vacancies was 0.8 eV off."}}, "run_times": {"this_property": ["Our DFT code, r²SCAN single point (8 atoms, 75 k-points): 4 s on 4 vCPUs (Intel Xeon 6975P-C).", "Our DFT code, HSE06 single point with band energies (8 atoms, 147 k-points, bands at 2 k-points): 4.2 min on 16 vCPUs (Intel Xeon).", "Our DFT code, r²SCAN single point with band energies (8 atoms, 147 k-points, bands at 4 k-points): 6 s on 4 vCPUs (Intel Xeon).", "Our DFT code, r²SCAN DFPT Γ-point phonons, permittivity and Born charges with their ground state (8 atoms, 200 k-points, 600-point k-mesh for the density and further k-points of its own for the field's response): 17 s on 16 vCPUs (AMD EPYC).", "pydefect, finite-size charge corrections, 23 runs: 1 to 3 s each on 4 vCPUs (AMD EPYC), summing to 49 s.", "Its runs, timed or not, include those on the perfect crystal, and any on an element, but not those behind its hull of competing phases."]}}